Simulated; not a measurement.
{"formula": "Ag6HfF12", "space_group": "R-3", "property": "a calculation that gave no result", "of": {"calculation": "the phonons' Boltzmann equation", "settings": {"functional": "r2SCAN", "temperature": 300, "grain": 100}}, "method": {"name": "the phonons' Boltzmann equation, for the crystal as relaxed in r²SCAN", "program": "dft"}, "notes": ["The remaining notes are on the crystal's structure and ground state.", "Without a U, r²SCAN can turn an insulating oxide or halide with moments into a metal.", "r²SCAN can give a metal moments that are too large, or that the real one lacks, and can choose the wrong order."], "structure": {"cell": {"a": 10.19, "c": 9.684}, "sites": [["Ag", "18f", 0.0374, 0.2461, 0.6449], ["Hf", "3a", 0, 0, 0], ["F", "18f", 0.0172, 0.2312, 0.3974], ["F", "18f", 0.049, 0.1815, 0.8838]], "relaxed_in": "r²SCAN", "starting_structure": "a calculated one from the Alexandria database"}, "ground_state": {"method": "r²SCAN", "program": "dft", "energy_above_hull_meV_per_atom": 28, "magnetic_order": "ferromagnetic"}, "notes_on_the_results": {"notes": ["The conductivity isn't settled, since in 1 of the first 2 pairs of displaced supercells the electrons settled with other magnetic moments than the crystal's at rest. The supercells have other k-points and another smearing than the ground state, which can change a metal's moments too.", "The remaining notes are on the crystal's structure and ground state.", "The ground state's Fermi level lies about 0.3 eV below a gap of about 1.7 eV, with 2 holes between them for every 19 atoms."]}, "run_times": {"this_calculation": ["Drawing of randomly displaced supercells: 3 s on 4 vCPUs (AMD EPYC).", "r²SCAN single point, 4 runs (spin-polarised): from 78 s (57 atoms, 3×3×3 k-mesh) to 91 s (95 atoms, 12 k-points) on 16 vCPUs (AMD EPYC), summing to 5.5 min.", "Together these used 88 vCPU-minutes."]}}